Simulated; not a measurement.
{"formula": "TiO", "space_group": "P-62m", "property": "surface energy and work function", "of": {"face": "(1 0 -1 1)", "termination": "O, with Ti at 0.54 Å beneath it as cut"}, "method": {"name": "r²SCAN on a slab", "program": "dft", "known_error": "In our r²SCAN tests, work functions were 0.2 eV too low on average and up to 0.7 (37 faces of 16 crystals), and five elements' mean surface energies within 21% of measurement; compounds' are untested."}, "notes": ["The surface stress is rough: in our test on one face of a metal, it went from 0.8 to 1.9 N/m with the mesh and the thickness.", "The cut breaks 23.3 Ti–O (2.10 Å) and 15.5 Ti–Ti (2.87 Å) bonds per nm², for the two new faces together.", "In r²SCAN+U (U = 1.4 eV on Ti) the crystal is a metal. Here it's relaxed and cut without the U, since our slabs can't be started from the orbitals that it fills with one. The slab's d or f electrons may still have settled in other orbitals than the crystal's, which isn't checked directly.", "The slab's atoms weren't shaken in DFT, so any distortion that orders the orbitals at the face may have been missed. In our tests with a U on six faces whose ions have a choice of orbitals, shaking lowered two surface energies, by 12 and 23%.", "The slab is bare and stoichiometric. A learned potential (PET-OMat) chose its cut and starting positions, from which r²SCAN relaxed it. A reconstruction may have been missed, and no other thickness was tried."], "values": {"surface_energy_J_per_m2": 1.73, "work_function_eV": 3.46, "tensile_surface_stress_averaged_over_directions_N_per_m": 2.3, "outer_atoms_move_out_from_slab_middle_A": {"O": -0.11}}, "measured": ["Measured on TiO (phase not stated): work function 4.7 eV (photoemission spectroscopy)."], "structure": {"cell": {"a": 4.979, "c": 2.866}, "sites": [["Ti", "1a", 0, 0, 0], ["Ti", "2d", "1/3", "2/3", 0.5], ["O", "3f", 0.3942, 0, 0]], "relaxed_in": "r²SCAN", "starting_structure": "a calculated one from the Materials Project", "slab": {"atoms": 30, "thickness_A": 11.9, "surface_cell": {"a": 4.98, "b": 5.75, "gamma": 64.3}}}, "ground_state": {"method": "r²SCAN", "program": "dft", "energy_above_hull_meV_per_atom": 0, "magnetic_order": "none"}, "run_times": {"this_property": ["The learned potential PET-OMat, first guess at the structure, which DFT may not use (6 atoms): 8 s on 4 vCPUs (AMD EPYC).", "The learned potential PET-OMat, screening and relaxations of candidate slabs, 3 runs (at most 112 atoms): from 41 s (1 face) to 3.0 min (11 faces) on 16 vCPUs (AMD EPYC), summing to 4.7 min.", "r²SCAN relaxation in a fixed cell, 4 runs (cell with vacuum): from 2.2 min (30 atoms, 65 k-points, 5 steps) to 10 min (48 atoms, 52 k-points, 6 steps) on 16 vCPUs, summing to 18 min.", "r²SCAN single point, 5 runs: from 49 s (24 atoms, 209 k-points, cell with vacuum) to 3.2 min (48 atoms, 114 k-points, cell with vacuum) on 16 vCPUs (AMD EPYC), summing to 7.2 min.", "r²SCAN single point, 3 runs (6 atoms): from 56 s (3,388 k-points) to 60 s (3,591 k-points) on 4 vCPUs (AMD EPYC), summing to 2.9 min.", "Together these used 8.1 vCPU-hours.", "These runs were for 4 cuts of its faces together."]}}